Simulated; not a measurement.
{"formula": "NiFe2O4", "space_group": "Imma", "property": "the thermal expansion, the Grüneisen parameter, and the volume and bulk modulus when warm", "method": {"name": "quasi-harmonic phonons, starting from the crystal as relaxed in r²SCAN+U (U = 2.4 eV on Ni and 2.5 eV on Fe)", "program": "The DFT code; the learned potential PET-OMat", "settings": {"functional": "r2SCAN+U", "axes": false}, "run_in": "r²SCAN+U", "by_quantity": ["bulk modulus: r²SCAN+U, Reuss's bound at 300 K", "Grüneisen parameter: r²SCAN+U, quasi-harmonic to first order, at 300 K", "heat capacity: r²SCAN+U, quasi-harmonic to first order, at constant pressure, with the electrons' part, if any, at 300 K", "linear thermal expansion: r²SCAN+U, quasi-harmonic to first order, at 300 K; a mean over directions", "mean linear thermal expansion: r²SCAN+U, quasi-harmonic to first order; a mean over directions"], "in_general": "Phonons at a few wavevectors are calculated with the crystal pulled and pushed, after relaxing it in the chosen functional. Grüneisen's relation gives the expansion, at the volume of 0 K. Further anharmonicity and magnetic disorder are left out. For 50 simple crystals at 300 K, PBEsol and r²SCAN were typically 5–10% off measurement, and one time in ten a quarter off (Adachi, 2009; Corruccini and Gniewek, 1961; others). The DFT code gives the forces and stresses. Our own scripts take the compliance and the phonons by finite differences, and sum over the modes. Learned potentials, on structures that they relaxed, usually guide the choice of wavevectors and swelling.", "caveats": ["Learned potentials only chose its wavevectors and screened its stability.", "This first-order formula was chosen here over the full quasi-harmonic one because it matched measured expansions better, and this crystal may have been among those compared.", "The real crystal is a cubic inverse spinel, with Ni and Fe mixed on the octahedral sites. This is an ordered model of it, in Imma, whose a and b axes lie at 45° to the cube's."]}, "values": {"mean_linear_thermal_expansion_at_300_K_by_r²SCAN+U_in_10⁻⁶/K": 5.9, "mean_linear_thermal_expansion_from_300_to_1000_K_by_r²SCAN+U_in_10⁻⁶/K": 7.4, "mean_Grüneisen_parameter_at_300_K_by_r²SCAN+U": 1.12, "thermal_pressure_coefficient_at_300_K_by_r²SCAN+U_in_MPa/K": 3.39, "Reuss_bulk_modulus_at_300_K_by_r²SCAN+U_in_GPa": "191.3 (and 198.1 at 0 K without vibrations)", "heat_capacity_at_constant_pressure_at_300_K_by_r²SCAN+U_in_J/(K·mol_of_atoms)": 19.3, "volume_at_300_K_with_vibrations_by_r²SCAN+U_in_Å³_per_atom": "10.52 (and 10.42 without them)", "mean_linear_thermal_expansion_at_300_K_in_the_full_quasi-harmonic_approximation_by_r²SCAN+U_in_10⁻⁶/K": 6.0, "share_of_the_positive_part_of_the_expansion_at_300_K_that_modes_with_a_negative_Grüneisen_parameter_cancel_by_r²SCAN+U_in_%": 3}, "structure": {"cell": {"a": 5.931, "b": 5.904, "c": 8.333}, "sites": [["Ni", "4a", 0, 0, 0], ["Fe", "4c", 0.25, 0.25, 0.25], ["Fe", "4e", 0, 0.25, 0.6211], ["O", "8h", 0, 0.0145, 0.2481], ["O", "8i", 0.2411, 0.25, 0.0095]], "relaxed_in": "r²SCAN+U (U = 2.4 eV on Ni and 2.5 eV on Fe)", "starting_structure": "a calculated one from the Materials Project"}, "notes_on_the_results": {"notes": ["Thermal expansion, quasi-harmonic to first order, in the DFT code with r²SCAN+U. The phonons are frozen waves at one special wavevector, in a supercell of 28 atoms, with the crystal pulled and pushed by up to 0.8%. The wavevectors were chosen by the learned potential PET-OMat, which gives 7.2 × 10⁻⁶/K for the mean coefficient, on a structure that the potential relaxed and DFT didn't. In our tests such a set typically missed a denser one's mean coefficient by 1%, and one time in ten by 4%.", "At 300 K the mean linear coefficient is 5.9 × 10⁻⁶/K. The mean coefficient is 1.3 at 100 K, 4.2 at 200 K, 6.7 at 400 K, 7.2 at 500 K, 7.7 at 700 K, 7.9 at 1000 K and 8.0 at 1300 K, and averages 7.4 from 300 to 1000 K. The modes and the stiffness are kept as at 0 K, so a real crystal's coefficient usually rises further when hot.", "At 300 K the coefficient is the mean Grüneisen parameter, 1.12, times the heat capacity, 3.04 J/(K cm³), over three times the bulk modulus, 193.0 GPa by Reuss's bound, all at the volume that zero-point motion gives at 0 K. The first two multiply to the thermal pressure coefficient, by which the pressure rises at fixed volume: 3.39 MPa/K. The full quasi-harmonic approximation, which lets the crystal soften as it swells and here, as a simplification, takes each frequency as a straight line in the strain, gives 6.0 × 10⁻⁶/K, and in insulators tends to overshoot.", "The lowest third of the modes, at 188 cm⁻¹ on average and with 56% of their kinetic energy on Fe, have a Grüneisen parameter of 0.56, and add 1.2 × 10⁻⁶/K to the mean coefficient. For the middle third (354 cm⁻¹, 67% on O) those are 1.45 and 2.6, and for the highest (543 cm⁻¹, 90% on O) 1.56 and 2.1. In our test, a finer set of wavevectors typically moved such a parameter by under 0.1, but by up to 0.4, and a frequency by up to 6%. Modes with a negative Grüneisen parameter cancel 3% of what the rest adds.", "Zero-point motion changes the static crystal's volume by +0.74%, and warming to 300 K by a further +0.25%, which makes 10.52 Å³ per atom. That takes the bulk modulus from the static crystal's 198.1 GPa to 191.3. The heat capacity at 300 K is 19.2 J/(K·mol of atoms) at constant volume, and 19.3 at constant pressure.", "The calculated modes' frequencies follow, in cm⁻¹ at the volume of 0 K, with each one's Grüneisen parameter under an even pressure in brackets. At the zone-boundary point q = (0, 0, 1): 125 (−0.62), 132 (0.22), 135 (−0.22), 138 (−0.21), 169 (0.27), 172 (1.35), 189 (0.37), 194 (0.55), 204 (0.67), 209 (1.15), 231 (0.70), 235 (1.09), 240 (1.43), 258 (1.29), 285 (1.30), 293 (1.52), 308 (1.17), 317 (1.48), 332 (2.07), 332 (1.05), 342 (1.40), 351 (1.80), 383 (1.43), 392 (1.48), 398 (1.20), 399 (1.65), 399 (1.33), 425 (1.40), 428 (1.06), 428 (1.34), 466 (1.02), 469 (1.33), 473 (1.32), 491 (1.33), 536 (2.35), 537 (2.44), 550 (2.18), 593 (1.72), 646 (1.57), 648 (1.48), 654 (1.54), 678 (1.44). Here q is in the reciprocal axes of the conventional cell.", "In DFT the crystal is stable at the wavevectors that were calculated, near the volume that zero-point motion gives it, and hasn't been tested elsewhere. It is stable throughout the zone in the learned potential PET-OMat, on a structure that the potential relaxed and DFT didn't. Left out are defects, melting and other changes of phase, and any anharmonicity beyond the modes' shift with strain. The spins keep their order at 0 K, so what its loss does to the volume, which makes Invar and other magnets shrink, is left out too."], "on_the_method": {"caveats": ["The wavevectors were chosen by the learned potential PET-OMat, which gives 7.2 × 10⁻⁶/K for the mean coefficient, on a structure that the potential relaxed and DFT didn't. In our tests such a set typically missed a denser one's mean coefficient by 1%, and one time in ten by 4%.", "For the middle third (354 cm⁻¹, 67% on O) those are 1.45 and 2.6, and for the highest (543 cm⁻¹, 90% on O) 1.56 and 2.1. In our test, a finer set of wavevectors typically moved such a parameter by under 0.1, but by up to 0.4, and a frequency by up to 6%."]}}, "run_times": {"this_calculation": ["The learned potential PET-OMat, relaxation, and quasi-harmonic phonons in supercells (14-atom unit cell): 79 s on 4 vCPUs (AMD EPYC).", "r²SCAN+U single point, 20 runs (14 atoms, 144 k-points, spin-polarised): 39 s to 2.2 min each on 4 vCPUs (Intel Xeon), summing to 25 min.", "r²SCAN+U single point, 14 runs (28 atoms, 72 k-points, spin-polarised): 89 s to 6.0 min each on 16 vCPUs, summing to 40 min.", "Together these used 12 vCPU-hours."]}}